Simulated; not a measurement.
{"formula": "Zr2Pt9Zn", "space_group": "P4/mmm", "property": "electric field gradients and quadrupole couplings", "method": {"name": "r²SCAN", "program": "dft", "known_error": "These runs use's own PAW data, which differ from the ground state's."}, "notes": ["The gradients are for atoms at rest. Vzz is the tensor's principal value of largest size. A coupling is the size of eQVzz/h, for the isotope's tabulated quadrupole moment Q (Stone, IAEA, INDC(NDS)-0833, 2021). A site's number counts its element's sites in the structure's order.", "Spin–orbit coupling is left out, which can move the gradients at and beside Pt. In our tests it moved some heavy elements' by next to nothing, and Bi's in Bi₂Se₃ by over half."], "caution": "Some of these results are doubtful; see the notes after them.", "values": {"sites": {"Zr": {"Vzz_1e21_V_per_m2": -0.33, "asymmetry": 0.0, "isotope": "91Zr", "quadrupole_coupling_size_MHz": 1.4, "highest_NQR_line_MHz": 0.419}, "Pt1": {"Vzz_1e21_V_per_m2": -2.66, "asymmetry": 0.0, "Vzz_axis": "along c"}, "Pt2": {"Vzz_1e21_V_per_m2": -5.52, "asymmetry": 0.47, "Vzz_axis": "at right angles to c"}, "Pt3": {"Vzz_1e21_V_per_m2": -9.7, "asymmetry": 0.0, "Vzz_axis": "along c"}, "Pt4": {"Vzz_1e21_V_per_m2": -7.87, "asymmetry": 0.07, "Vzz_axis": "at right angles to c"}, "Zn": {"Vzz_1e21_V_per_m2": 0.43, "asymmetry": 0.0, "isotope": "67Zn", "quadrupole_coupling_size_MHz": 1.27, "highest_NQR_line_MHz": 0.381}}}, "structure": {"cell": {"a": 3.992, "c": 11.869}, "sites": [["Zr", "2g", 0, 0, 0.3258], ["Pt", "1c", 0.5, 0.5, 0], ["Pt", "2e", 0, 0.5, 0.5], ["Pt", "2h", 0.5, 0.5, 0.3308], ["Pt", "4i", 0, 0.5, 0.1615], ["Zn", "1a", 0, 0, 0]], "relaxed_in": "r²SCAN", "starting_structure": "a calculated one from the Alexandria database"}, "ground_state": {"method": "r²SCAN", "program": "dft", "energy_above_hull_meV_per_atom": 0, "magnetic_order": "none"}, "notes_on_the_results": {"notes": ["By Löwdin's projections in the DFT code, Pt2's d orbitals hold 8.97 electrons, and dxy + dx²−y² − (dxz + dyz)/2 − dz² is +0.02, with z along the axis of Vzz; Pt3's d orbitals hold 8.96 electrons, and dxy + dx²−y² − (dxz + dyz)/2 − dz² is 0.00, with z along the axis of Vzz; Pt4's d orbitals hold 9.01 electrons, and dxy + dx²−y² − (dxz + dyz)/2 − dz² is +0.06, with z along the axis of Vzz. These counts move charge from anions to cations, so they compare only between sites with like neighbours, and to about 0.03 electron. A positive imbalance makes Vzz more positive, but uneven p orbitals, which aren't counted, often outweigh it.", "The gradient at Pt1, Pt2, Pt3 and Pt4 is what is left of large parts that cancel.", "At Zr and Zn, a coarser mesh of k-points may change the gradient by up to a quarter, or by 0.04 × 10²¹ V/m² where it is small.", "We haven't compared a gradient at Pt1, Pt2, Pt3 and Pt4 with measurement, so the known error doesn't cover it."]}, "run_times": {"this_property": ["r²SCAN single point with electric field gradients (12 atoms, 968 k-points): 42 s on 4 vCPUs (Intel Xeon).", "r²SCAN single point with electric field gradients on a coarser k-mesh as a check (12 atoms, 486 k-points): 70 s on 4 vCPUs (Intel Xeon).", "r²SCAN single point (12 atoms, 486 k-points): 39 s on 4 vCPUs (AMD EPYC).", "Together these used 10 vCPU-minutes."]}}